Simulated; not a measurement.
{"formula": "BaSrAg2Se2F2", "space_group": "P4mm", "property": "Seebeck coefficient against doping and temperature", "of": {"carriers": "electrons"}, "method": {"name": "Boltzmann equation at a constant relaxation time, on r²SCAN's bands with spin–orbit coupling", "program": "The DFT code and BoltzTraP2 26.3.1", "known_error": "In our only tests with gaps over 1 eV in r²SCAN, on three oxides and TiCoSb, whose gaps reach 2.2 eV, it fell short of all 14 measured coefficients, typically by a third. Our checks add no k-points between the lines that a note describes, so a value can occasionally be off by several times what they show, above all where many bands cross near an edge, as in a supercell."}, "notes": ["Each mass is that of one parabolic band with as many electrons and the same conductivity or Seebeck coefficient.", "The values without an axis are for grains of all orientations side by side.", "While one sign of carrier conducts, the coefficient depends on how the relaxation time changes with energy, and not on its length. The second set of values has scattering in proportion to the density of states, which in doped crystals missed measurements by more, nearly always falling short, and sometimes had the wrong sign.", "The highest power factor is sought among the dopings of 10¹⁷ to 10²¹ per cm³ that give the coefficient the carriers' own sign, and leave the Fermi level within 0.5 eV of the gap.", "Doping only moves the Fermi level in the static crystal's bands, which is crude at 10²¹ per cm³. Phonon drag and polarons are left out, and whether the crystal can be so doped or so heated isn't calculated.", "The remaining notes are on the crystal's structure and ground state.", "r²SCAN puts Cu's and Ag's filled d levels too high, so such a compound's gap is typically 0.6 to 1.1 eV too narrow, and can close."], "caution": "Some of these results are doubtful; see the notes after them.", "structure": {"cell": {"a": 4.256, "c": 9.424}, "sites": [["Ag", "2c", 0.5, 0, 0], ["Ba", "1a", 0, 0, 0.3513], ["Sr", "1b", 0.5, 0.5, 0.6582], ["Se", "1a", 0, 0, 0.8124], ["Se", "1b", 0.5, 0.5, 0.1905], ["F", "2c", 0.5, 0, 0.5182]], "relaxed_in": "r²SCAN", "starting_structure": "a calculated one from the Open Quantum Materials Database"}, "values": {"net_doping_per_cm3": [1e+18, 1e+19, 1e+20, 1e+21], "seebeck_coefficient_microvolt_per_K": {"300 K": [-349, -166, -48, null], "600 K": [-442, -249, -93, null], "900 K": [-498, -303, -130, null]}, "seebeck_coefficient_with_scattering_by_density_of_states_microvolt_per_K": {"300 K": [-300, -122, -20, null], "600 K": [-386, -195, -46, null], "900 K": [-437, -242, -72, null]}, "seebeck_coefficient_by_axis_microvolt_per_K": {"a": {"300 K": [-349, -165, -49, null], "600 K": [-442, -250, -95, null], "900 K": [-500, -305, -135, null]}, "c": {"300 K": [-349, -166, -47, null], "600 K": [-440, -248, -87, null], "900 K": [-491, -296, -117, null]}}, "conductivity_over_relaxation_time_1e18_per_ohm_m_s": {"300 K": [0.083, 0.81, 6.7, null], "600 K": [0.076, 0.75, 6.4, null], "900 K": [0.069, 0.68, 6.0, null]}, "conductivity_over_relaxation_time_by_axis_1e18_per_ohm_m_s": {"a": {"300 K": [0.093, 0.9, 7.5, null], "600 K": [0.085, 0.84, 7.2, null], "900 K": [0.078, 0.77, 6.8, null]}, "c": {"300 K": [0.064, 0.62, 5.1, null], "600 K": [0.058, 0.57, 4.8, null], "900 K": [0.052, 0.51, 4.3, null]}}, "undoped_seebeck_coefficient_microvolt_per_K": {"900 K": -485}, "undoped_seebeck_coefficient_with_scattering_by_density_of_states_microvolt_per_K": {"900 K": -846}, "undoped_seebeck_coefficient_by_axis_microvolt_per_K": {"a": {"900 K": -373}, "c": {"900 K": -944}}, "undoped_conductivity_over_relaxation_time_1e18_per_ohm_m_s": {"900 K": 0.00041}, "undoped_conductivity_over_relaxation_time_by_axis_1e18_per_ohm_m_s": {"a": {"900 K": 0.0005}, "c": {"900 K": 0.00024}}, "undoped_carriers_of_each_sign_per_cm3": {"900 K": 4600000000000000.0}, "fermi_level_above_the_conduction_band_bottom_eV": {"300 K": [-0.04, 0.04, 0.21, null], "600 K": [-0.14, -0.01, 0.2, null], "900 K": [-0.26, -0.07, 0.17, null]}, "conductivity_mass_in_electron_masses": {"300 K": [0.34, 0.35, 0.42, null], "600 K": [0.37, 0.38, 0.44, null], "900 K": [0.41, 0.41, 0.47, null]}, "seebeck_mass_in_electron_masses": {"300 K": [0.32, 0.33, 0.35, null], "600 K": [0.33, 0.34, 0.36, null], "900 K": [0.35, 0.35, 0.36, null]}, "highest_power_factor_over_relaxation_time_1e10_W_per_m_K2_s": {"300 K": 2.3, "600 K": 6.1, "900 K": 10}, "doping_at_that_power_factor_per_cm3": {"300 K": 2e+19, "600 K": 4e+19, "900 K": 8e+19}, "seebeck_coefficient_at_that_power_factor_microvolt_per_K": {"300 K": -134, "600 K": -142, "900 K": -148}, "gap_of_these_bands_eV": 1.53}, "ground_state": {"method": "r²SCAN", "program": "dft", "energy_above_hull_meV_per_atom": 7, "magnetic_order": "none"}, "notes_on_the_results": {"notes": ["The bands have a gap of 1.53 eV, against a gap of 1.62 eV without spin–orbit coupling.", "Within 0.3 eV of their bottom, the conduction bands have minima at Γ (one valley).", "The sums count the calculated bands' states within 1.2 eV of the band edges, with BoltzTraP2's limit on the Fermi function's argument (fd._FD_XMAX) set to 60. For the second set, our script finds the mean squared velocity at each energy in bins of 0.005 meV, on up to eight randomly shifted k-meshes.", "BoltzTraP2 interpolated the bands from 207 k-points that symmetry leaves distinct, and misses further points near the edges by about 1 meV. The crystal's lattice planes lie up to 9.4 Å apart, so each k-point near a band edge was put on a line of 12 across the zone, at right angles to those planes. As a check, the sums were repeated with lines of half as many, and with a Fourier series that is smoother from one line to the next, each time with other random shifts. That changes the given tables of Seebeck coefficients and conductivities by 1% or less, with a coefficient's size taken as at least 86 μV/K and at most 500.", "The undoped values hang on the gap, and the coefficient above all on the assumption that electrons and holes have the same relaxation time. At 900 K they hold only for a perfect crystal, since a real one's defects can outnumber so few carriers. At 300 and 600 K so few carriers cross the gap that they aren't given.", "A null Seebeck coefficient at one doping is where the Fermi level would lie over 0.5 eV beyond the gap, which wasn't calculated."]}, "run_times": {"this_property": ["r²SCAN+SOC single point with band energies, 3 runs (8 atoms, 64 k-points): from 12 s (bands at 52 k-points) to 17 s (bands at 45 k-points) on 16 vCPUs (AMD EPYC), summing to 46 s.", "r²SCAN+SOC single point with band energies (8 atoms, 64 k-points, bands at 108 k-points): 2.9 min on 4 vCPUs (Intel Xeon).", "BoltzTraP2, band interpolation and Boltzmann transport, 3 runs (8 atoms, 10 bands): from 11 s (207 irreducible k-points) to 18 s (153 irreducible k-points) on 4 vCPUs (AMD EPYC), summing to 45 s.", "BoltzTraP2, band interpolation and search for valleys (8 atoms, 10 bands, 105 irreducible k-points): 2 s on 4 vCPUs (Intel Xeon).", "Together these used 27 vCPU-minutes."]}}